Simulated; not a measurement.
{"material": "amorphous Ge₂₈Sb₇Si₆Te₅₉", "nominal_atomic_percent": {"Ge": 28.0, "Sb": 7.0, "Si": 6.0, "Te": 59.0}, "how_its_cells_were_made": "A learned potential (a NEP) cooled 6 melts of about 100 atoms (starting temperature 1200 K) at 0.7 K/ps, under 0.3 GPa, and another, PET-MAD, annealed them. VASP, in r²SCAN+rVV10 without spin, then relaxed each glass's atoms and volume at 0 K. The melts were cooled under a load, which was chosen to bring six trial glasses near their measured densities. So fast a quench leaves more disorder than a real glass has, and the composition may really crystallise or unmix.", "cell": "Number 6 of 6. One cell's values scatter about the glass's.", "atoms_in_the_cell": {"Ge": 28, "Sb": 8, "Si": 6, "Te": 60}, "structure": {"method": "A learned potential's quench, last relaxed in r²SCAN+rVV10 by our DFT code.", "cubic_cell_side_angstrom": 14.998, "positions_angstrom": {"Ge": [[11.62, 4.38, 9.16], [0.77, 2.58, 1.29], [8.7, 9.8, 2.83], [7.63, 5.87, 2.81], [12.41, 11.86, 10.0], [8.39, 2.07, 3.89], [9.66, 7.45, 6.23], [11.24, 12.96, 13.44], [14.47, 12.39, 13.49], [0.32, 10.85, 3.74], [7.93, 13.28, 4.16], [1.86, 6.27, 6.96], [6.32, 5.09, 10.67], [4.84, 2.97, 2.96], [12.49, 8.0, 8.73], [10.31, 4.48, 5.7], [4.81, 7.9, 8.44], [12.76, 9.38, 12.59], [5.75, 10.59, 0.8], [3.64, 8.09, 4.27], [9.81, 5.78, 13.75], [1.05, 2.99, 10.05], [14.17, 14.12, 2.23], [11.81, 11.71, 4.2], [5.36, 9.65, 12.28], [1.99, 1.22, 4.99], [6.31, 4.51, 14.55], [4.13, 11.92, 12.68]], "Sb": [[14.14, 1.57, 14.29], [1.76, 10.4, 14.89], [13.89, 5.51, 12.13], [8.38, 8.53, 10.11], [9.77, 0.41, 10.28], [13.25, 7.36, 0.8], [3.69, 12.44, 6.22], [14.33, 13.2, 6.57]], "Si": [[2.27, 14.9, 8.51], [7.01, 9.9, 4.52], [0.84, 4.55, 3.92], [2.43, 5.89, 10.56], [7.29, 3.1, 11.53], [7.47, 13.01, 11.79]], "Te": [[7.7, 8.34, 0.98], [12.93, 4.0, 6.68], [0.93, 14.4, 14.48], [8.87, 0.19, 5.59], [13.91, 10.37, 5.85], [3.2, 8.27, 10.68], [10.82, 2.27, 7.7], [1.58, 11.32, 12.07], [6.22, 10.16, 9.17], [7.0, 7.66, 5.59], [13.46, 11.43, 1.94], [2.02, 0.59, 10.89], [12.64, 14.34, 4.59], [7.61, 11.05, 13.37], [4.08, 8.74, 14.65], [11.6, 7.23, 11.22], [13.16, 13.89, 11.58], [7.98, 6.01, 8.88], [8.62, 4.14, 0.72], [10.74, 5.85, 3.17], [12.39, 4.84, 14.55], [8.53, 12.97, 9.44], [12.14, 0.33, 0.83], [9.02, 14.66, 13.01], [10.15, 9.47, 8.08], [7.23, 1.1, 1.72], [10.78, 8.72, 4.04], [7.49, 11.7, 6.18], [4.76, 10.44, 3.51], [7.25, 1.54, 9.59], [10.57, 10.93, 11.61], [1.0, 5.21, 1.51], [4.16, 4.58, 9.19], [7.13, 3.97, 5.01], [3.1, 1.47, 1.37], [9.46, 12.28, 2.22], [2.07, 12.36, 8.53], [14.14, 9.96, 9.63], [5.17, 13.97, 11.41], [13.31, 2.93, 10.83], [1.85, 4.32, 12.45], [3.77, 12.62, 0.2], [9.7, 3.56, 12.03], [5.62, 2.34, 13.29], [14.64, 6.3, 5.32], [10.83, 2.88, 3.46], [14.58, 2.33, 3.7], [11.17, 8.92, 14.76], [2.74, 8.94, 6.74], [3.04, 3.88, 5.03], [0.31, 6.14, 9.18], [4.91, 5.36, 1.58], [5.74, 14.17, 3.07], [0.43, 1.16, 7.28], [11.73, 13.13, 7.83], [0.18, 7.9, 13.81], [1.46, 8.75, 2.72], [6.51, 6.56, 12.84], [4.29, 0.2, 6.94], [1.75, 13.1, 4.11]]}}, "density": {"method": "The volume that VASP's r²SCAN+rVV10 gave after the learned potential's quench.", "known_error": "It was about 4% under the measured density in 32 chalcogenide glasses and films.", "g_per_cm3": 5.33}, "thermal_conductivity": {"method": "Calculated by the harmonic theory of Allen and Feldman, in r²SCAN+rVV10 without spin, by our plane-wave PAW DFT code. That relaxed the cell's atoms again at its volume, to 0.003 eV/Å, and found its force constants by perturbation theory, at 300 eV and Γ. They were interpolated to 4×4×4 wavevectors. The long-ranged forces of the Born charges are left out in this cell, where the filled and empty levels at that k-point, which may be a defect's, lie within 0.5 eV, and the levels there are smeared by 0.05 eV. A mode's diffusivity sums its couplings to the others by the heat flux, and we gave that sum's delta function a Gaussian's standard deviation of 0.3 meV, which is four spacings of the lower half of the modes. The modes have Bose–Einstein statistics, and the structure is frozen at every temperature. Anharmonicity, the long free paths of sound waves, any electrons' heat and a film's interfaces are left out.", "known_error": "It usually reads low, and it failed its check on changes. For about 35 chalcogenide glasses and films at room temperature, it gave a median of about 0.75 of the measured value, and 0.6 to 1.15 for eight in ten. Most bulk selenides read about 0.7, as did Ge₂Sb₂Te₅, the best-measured film, while one laboratory's films and two Te-rich glasses mostly read high. It followed the changes among bulk Ge–Ga–Se glasses, but among like tellurides it did worse than assuming none. Other temperatures are unchecked, and many such glasses soften or crystallise below 600 K.", "at_300_k_w_per_m_k": 0.136, "along_x_y_and_z_at_300_k_w_per_m_k": [0.135, 0.145, 0.127], "by_temperature_w_per_m_k": {"100 K": 0.127, "150 K": 0.132, "200 K": 0.134, "250 K": 0.135, "300 K": 0.136, "400 K": 0.136, "500 K": 0.136, "600 K": 0.136}}, "run_times": ["r²SCAN+rVV10 relaxation, perturbation theory and Allen–Feldman sums in our DFT code (102 atoms): 2,685 s on 16 vCPUs (AMD EPYC)."]}